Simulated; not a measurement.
{"formula": "NaAgZrCl6", "space_group": "P-31c", "property": "orbital make-up of the electronic states", "method": {"name": "r²SCAN+rVV10, with Löwdin's projections of the states", "program": "our DFT code", "known_error": "In our tests on 61 crystals, our DFT code and VASP agreed within 0.05 eV on a centre and 1 point on a share nine times in ten, but another choice of orbitals often changes a share by 10 to 60% of itself, and typically moves a centre by 0.1 eV, or by 0.3 for an early metal's d and 0.7 for a metal's p."}, "notes": ["Our DFT code projects the states on free atoms' orbitals, made orthogonal by Löwdin's method, and our own script averages over energy, so counts and shares are approximate.", "A shell's centre is the mean energy of the middle 80% of its filled states, over all its element's atoms, and its marks are the means around their 10% and 90% points. Its count includes its share of the bonds, so a formally empty shell has one too.", "Energies are from the valence-band top, and states are counted down to −12 eV, or −17 for Zr 4d and Cl 3p. A shell may have gaps between its marks, so its centre is a mean and needn't be a level. Weight in a distant band can pull a mark far out, and the centre too.", "The shares of the highest filled and the lowest empty state are means over any states that are degenerate with them. Those within 0.3 eV can differ, since a flatter band nearby can outweigh that state.", "The rest of the states lies in shells that aren't named, such as most elements' outer s, or in no orbital, as between the atoms. Most metals' empty p shells aren't projected on, so their neighbours' counts and shares take in part of that weight.", "The remaining notes are on the crystal's structure and ground state.", "r²SCAN+rVV10 puts Cu's and Ag's filled d levels too high, so such a compound's gap is typically 1 to 2 eV too narrow, and can close."], "structure": {"cell": {"a": 6.649, "c": 11.859}, "sites": [["Na", "2b", 0, 0, 0], ["Ag", "2c", "1/3", "2/3", 0.25], ["Zr", "2d", "2/3", "1/3", 0.25], ["Cl", "12i", 0.0299, 0.3638, 0.6284]], "relaxed_in": "r²SCAN+rVV10", "starting_structure": "a calculated one from the Alexandria database"}, "values": {"filled_shells": {"Ag 4d": {"electrons_per_atom": 9.9, "centre_eV": -1.4, "lower_mark_eV": -3.2, "upper_mark_eV": -0.1}, "Zr 4d": {"electrons_per_atom": 2.3, "centre_eV": null, "lower_mark_eV": null, "upper_mark_eV": -2.4}, "Cl 3p": {"electrons_per_atom": 5.5, "centre_eV": -2.6, "lower_mark_eV": -3.9, "upper_mark_eV": -1.0}}, "shares_within_0.3_eV_of_the_valence_band_top_percent": {"Ag 4d": 54, "Cl 3p": 43, "Zr 4d": 1, "the rest": 1}, "shares_within_0.3_eV_of_the_conduction_band_bottom_percent": {"Zr 4d": 78, "Cl 3p": 15, "the rest": 7}, "shares_of_the_highest_filled_state_percent": {"Ag 4d": 52, "Cl 3p": 46, "Zr 4d": 1, "the rest": 1}, "shares_of_the_lowest_empty_state_percent": {"Zr 4d": 78, "Cl 3p": 12, "the rest": 10}}, "ground_state": {"method": "r²SCAN+rVV10", "program": "our DFT code", "energy_above_hull_meV_per_atom": 7, "magnetic_order": "none"}, "notes_on_the_results": {"notes": ["Part of Zr 4d lies far down, among the s bands, which pull its lower mark down to −12.8 eV, and can pull its centre too, which comes out at −4.26 eV, so neither is given as a value."]}, "run_times": {"this_property": ["Our DFT code, r²SCAN+rVV10 single point with density of states (18 atoms, 75 k-points, 500-point k-mesh for the density of states): 35 s on 16 vCPUs (Intel Xeon)."]}}